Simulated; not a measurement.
{"formula": "FePO4", "space_group": "P-1", "property": "magnetic ordering temperature, exchange couplings and magnons", "method": {"name": "r²SCAN+U (U = 2.5 eV on Fe) fit to collinear orders' energies, with a classical Monte Carlo", "program": "The DFT code and UppASD 6.0.2", "known_error": "On oxides and fluorides with a U it was mostly too low, and came within a quarter of the measured ordering temperature for 7 of 9 in our first test but only 1 of 11 in a second, where it gave 0.1 to 2 times the measured one, and it was far too high for a ferromagnetic iodide."}, "notes": ["These values belong to the calculated collinear order, which may well not be the real one, and another order would have others.", "The couplings are from the energies of collinear orders, with the relaxed crystal held. 24 runs were made, in cells of up to 24 atoms. The k-meshes have 32 to 75 points.", "The model leaves out anisotropy, which can hold a collinear order against a small gain.", "The Curie–Weiss temperature is much rougher than an ordering temperature, and can have the wrong sign where couplings compete.", "A coupling's neighbours are the number of such pairs that an atom of its first site has, on average.", "With the same couplings, quantum spins S would have mean-field and Curie–Weiss temperatures (S + 1)/S times as large as these classical ones.", "With a U the couplings and magnons may still be too strong. Classical spins order too low, which can hide that in the temperature.", "The remaining notes are on the crystal's structure and ground state.", "In our tests on oxides, the gap in r²SCAN with a U missed measured ones by 0.5 eV on average, and was about as often too wide as too narrow.", "r²SCAN+U can choose the wrong magnetic order, or give one to a crystal that really has none."], "caution": "Some of these results are doubtful; see the notes after them.", "structure": {"cell": {"a": 5.271, "b": 5.309, "c": 6.329, "alpha": 73.98, "beta": 86.1, "gamma": 66.71}, "sites": [["Fe", "2i", 0.1967, 0.252, 0.2074], ["P", "2i", 0.1732, 0.1265, 0.7316], ["O", "2i", 0.0736, 0.9534, 0.276], ["O", "2i", 0.0894, 0.352, 0.8683], ["O", "2i", 0.2457, 0.2597, 0.5031], ["O", "2i", 0.4222, 0.8663, 0.8543]], "relaxed_in": "r²SCAN+U (U = 2.5 eV on Fe)", "starting_structure": "a calculated one from the Alexandria database"}, "values": {"neel_temperature_K": null, "mean_field_temperature_K": null, "curie_weiss_temperature_K": -111, "model_keeps_the_order": false, "magnon_bandwidth_meV": null, "mean_spins_with_what_they_induce_μB": {"Fe": 5.0}, "chief_couplings": [{"pair": "Fe–Fe", "distance_Å": 3.28, "neighbours": 1, "spins": "opposed", "J_meV": -8.2}, {"pair": "Fe–Fe", "distance_Å": 4.5, "neighbours": 1, "spins": "parallel", "J_meV": 0.29}, {"pair": "Fe–Fe", "distance_Å": 4.53, "neighbours": 1, "spins": "parallel", "J_meV": -0.6}, {"pair": "Fe–Fe", "distance_Å": 4.8, "neighbours": 1, "spins": "opposed", "J_meV": -3.5}, {"pair": "Fe–Fe", "distance_Å": 5.0, "neighbours": 1, "spins": "opposed", "J_meV": -1.5}, {"pair": "Fe–Fe", "distance_Å": 5.07, "neighbours": 1, "spins": "parallel", "J_meV": -0.13}, {"pair": "Fe–Fe", "distance_Å": 5.23, "neighbours": 1, "spins": "opposed", "J_meV": -2.9}, {"pair": "Fe–Fe", "distance_Å": 5.27, "neighbours": 2, "spins": "opposed", "J_meV": -1.3}, {"pair": "Fe–Fe", "distance_Å": 5.31, "neighbours": 2, "spins": "parallel", "J_meV": -0.45}, {"pair": "Fe–Fe", "distance_Å": 5.82, "neighbours": 2, "spins": "opposed", "J_meV": -2.4}, {"pair": "Fe–Fe", "distance_Å": 6.33, "neighbours": 2, "spins": "parallel", "J_meV": -1.9}]}, "measured": ["Measured on FePO4 (trigonal, P3121): Curie-Weiss temperature -60 K."], "ground_state": {"method": "r²SCAN+U", "program": "dft", "energy_above_hull_meV_per_atom": 0, "magnetic_order": "antiferromagnetic"}, "notes_on_the_results": {"notes": ["They are fitted to E = −Σ J e·e over pairs of unit vectors, so a positive J favours parallel spins. There are 13 couplings, out to 7.0 Å, which take in those of longer bonds. Of the couplings, 2 are too small to tell from none, and taken as none. The fit misses the energies by 0.04 meV per spin, where those energies span 24 meV per spin.", "All of one atom's couplings add up to: Fe +18.5 meV. In such a sum each counts as positive where it favours this order. In the model, parallel spins lie 24 meV per spin above this order, with the structure held.", "Cooled in UppASD, the model ends in a spiral or canted state, 0.40 meV per spin below this order. That gain is 4.2% of the cooled state's energy. In that state the Fe–Fe pairs at 4.80 Å that are opposed in this order have a mean cosine of −0.56, and the Fe–Fe pairs at 6.33 Å that are parallel in this order have a mean cosine of −0.22.", "In a classical Monte Carlo (UppASD) the cooled state orders at 40 K, against 74 K in mean field. Since that state isn't the collinear order that was calculated, neither of its temperatures is given as a value."]}, "run_times": {"this_property": ["r²SCAN+U single point, 22 runs (24 atoms, spin-polarised): from 5 s (36 k-points) to 24 s (32 k-points) on 16 vCPUs, summing to 3.5 min.", "r²SCAN+U single point, 2 runs (12 atoms, 75 k-points, spin-polarised): 20 to 36 s each on 4 vCPUs (Intel Xeon).", "UppASD, classical Heisenberg Monte Carlo temperature scan with the model's ground state (4 spins and 30 couplings per cell, supercells of some thousands of spins): 46 s on 16 vCPUs (AMD EPYC).", "Together these used 73 vCPU-minutes."]}}